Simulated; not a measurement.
{"formula": "ZrNi5", "space_group": "F-43m", "property": "magnetic ground state among collinear orders", "method": {"name": "r²SCAN", "program": "dft", "known_error": "On metals of V to Ni other than oxides and halides in our tests, it told rightly whether a magnet has a net moment or is an antiferromagnet in 82 of 96, made strong magnets' net moments 14% too large on average, and gave moments to 13 of 22 that have no magnetic order."}, "notes": ["The moments are spins alone, and a site's is that within a sphere whose radius is about 0.4 of its atom's shortest bond.", "A label such as Ni1 counts that element's sites, in the structure's order.", "Moments that are too large can reverse the polarisation's sign, as they do in iron.", "In our tests r²SCAN made most magnetic metals' net moments too large, a few by over half. A weak moment can be several times too large, and even a large one may not be real."], "caution": "Some of these results are doubtful; see the notes after them.", "structure": {"cell": {"a": 6.647}, "sites": [["Zr", "4a", 0, 0, 0], ["Ni", "4c", 0.25, 0.25, 0.25], ["Ni", "16e", 0.6235, 0.6235, 0.6235]], "relaxed_in": "r²SCAN", "starting_structure": "a calculated one from the Materials Project"}, "values": {"magnetic_order": "ferromagnetic", "kind_of_order_is_decided_in_this_method": true, "net_moment_μB_per_formula_unit": 1.56, "magnetisation_T": 0.25, "site_moments_μB": {"Zr": -0.11, "Ni1": 0.7, "Ni2": 0.32}, "spin_polarisation_at_fermi_level_percent": -61, "list_of_orders": [{"order": "parallel spins", "energy_meV_per_magnetic_atom": 0}, {"order": "spins opposed in 2/3 of the Ni1–Ni1 pairs at 4.70 Å (0.6 μB on only 1/5 of the Ni)", "energy_meV_per_magnetic_atom": 65}, {"order": "spins opposed in 1/3 of the Ni1–Ni2 pairs at 2.75 Å and half of the Ni1–Ni1 pairs at 4.70 Å (0.2 to 0.6 μB on only 4/5 of the Ni)", "energy_meV_per_magnetic_atom": 67}]}, "ground_state": {"method": "r²SCAN", "program": "dft", "energy_above_hull_meV_per_atom": 0}, "notes_on_the_results": {"notes": ["By their coarse meshes of k-points, the list's energies can be several meV off.", "The polarisation is averaged over about 0.1 eV, and is negative since it favours the minority spin.", "This is the lowest state found from 11 collinear starts. The list's distances and energies, per magnetic atom, are from rougher runs with fewer k-points, on the structure relaxed from parallel spins. With the two compared states relaxed and with the full k-points, the best other state lies 63 meV per magnetic atom higher. The list leaves out the state without moments, which lies at +86. The atoms that count as magnetic here are 1/5 of the Ni."]}}